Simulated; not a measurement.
{"formula": "V2RhPt5", "space_group": "Amm2", "property": "plasma frequency and Fermi velocity", "method": {"name": "r²SCAN", "program": "The DFT code and BoltzTraP2 26.3.1", "known_error": "In our tests on 28 metals, its plasma frequencies missed the measured ones by 13% in the median and were mostly too high, most of all in the magnets Fe and FeSn, at 1.7 and 2.6 times the measured."}, "notes": ["BoltzTraP2 interpolated the bands from 2024 irreducible k-points. The sums over the Fermi surface are at 300 K, without spin–orbit coupling. The plasma frequency is Drude's, unscreened. All electrons are taken to have one mean free path λ, which isn't calculated. Correlations that make electrons heavier are left out.", "These are the figures of the magnetic order that is given, and can change much with that order.", "The remaining notes are on the crystal's structure and ground state.", "r²SCAN can give a metal moments that are too large, or that the real one lacks, and can choose the wrong order."], "caution": "The crystal's structure or ground state is in some doubt; see the notes after the results.", "values": {"plasma_frequency_eV": 3.26, "rms_fermi_velocity_1e5_m_per_s": 2.5, "resistivity_times_mean_free_path_1e-16_ohm_m2": 13.0, "lowest_plasma_frequency_eV": 2.89, "highest_plasma_frequency_eV": 3.49, "resistivity_times_mean_free_path_along_best_axis_1e-16_ohm_m2": 11.9, "resistivity_times_mean_free_path_along_worst_axis_1e-16_ohm_m2": 14.2, "spin_polarisation_of_current_percent": 49}, "structure": {"cell": {"a": 4.445, "b": 5.47, "c": 9.544}, "sites": [["V", "2a", 0, 0, 0], ["V", "2b", 0.5, 0, 0.3375], ["Rh", "2a", 0, 0, 0.4991], ["Pt", "2b", 0.5, 0, 0.8382], ["Pt", "4d", 0, 0.2453, 0.2518], ["Pt", "4e", 0.5, 0.2493, 0.0832]], "relaxed_in": "r²SCAN", "starting_structure": "a calculated one from the Open Quantum Materials Database"}, "ground_state": {"method": "r²SCAN", "program": "dft", "energy_above_hull_meV_per_atom": 22, "magnetic_order": "ferromagnetic", "kind_of_order_is_decided_in_this_method": false}, "notes_on_the_results": {"notes": ["The plasma frequency is 3.49 eV along b, 3.36 along c and 2.89 along a, with a root mean square of 3.26.", "The resistivity times λ is 11.9 × 10⁻¹⁶ Ω m² along b, 13.2 along c and 14.2 along a, with a harmonic mean of 13.0.", "The mean plasma frequency is 2.82 eV for the majority spin and 1.64 eV for the minority spin, which add in squares. In these sums the two spins have 0.75 and 0.20 states per eV and atom, with root-mean-square velocities of 2.43 and 2.75 × 10⁵ m/s. With one relaxation time, the current's spin polarisation is 49%, in favour of the majority spin.", "The remaining notes are on the crystal's structure and ground state.", "The magnetic order is undecided, since the lowest states are too close to rank with confidence."]}, "run_times": {"this_property": ["r²SCAN single point with band energies, 11 runs (8 atoms, 768 k-points, spin-polarised): from 27 s (bands at 120 k-points) to 57 s (bands at 506 k-points) on 16 vCPUs (AMD EPYC), summing to 7.9 min.", "BoltzTraP2, band interpolation and Boltzmann transport, 4 runs (8 atoms, 19 bands): from 6 s (120 irreducible k-points) to 26 s (2,024 irreducible k-points) on 4 vCPUs (AMD EPYC), summing to 50 s.", "Together these used 2.2 vCPU-hours."]}}